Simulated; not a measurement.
{"formula": "Sn(SeO3)2", "space_group": "R3", "property": "Mössbauer parameters", "of": {"nucleus": "119Sn"}, "method": {"name": "r²SCAN+rVV10", "program": "dft", "known_error": "In our tests its isomer shifts missed 27 measured ones by 0.12 mm/s on average, and its splittings were typically a quarter off, and too large for tin(II)."}, "notes": ["The parameters are for atoms at rest. Velocities are for the γ ray of 23.87 keV. The splitting has the sign of eQVzz, for the excited level's tabulated quadrupole moment Q of −132 mb (Stone, IAEA, INDC(NDS)-0833, 2021).", "The isomer shift is against CaSnO₃ or SnO₂, from the density at the nucleus by a straight line that is fitted to the measured shifts of 27 sites. How well it ranks similar crystals hasn't been tested.", "Spin–orbit coupling is left out, which can move the gradients at and beside Sn. In our tests it moved some heavy elements' by next to nothing, and Bi's in Bi₂Se₃ by over half.", "The remaining notes are on the crystal's structure and ground state.", "The gap in r²SCAN+rVV10 is typically 20 to 30% too narrow, by our tests."], "caution": "The crystal's structure or ground state is in some doubt; see the notes after the results.", "values": {"sites": {"Sn": {"isomer_shift_mm_per_s": -0.01, "quadrupole_splitting_mm_per_s": 0.32, "Vzz_1e21_V_per_m2": -3.81, "asymmetry": 0, "Vzz_axis": "along c"}}}, "structure": {"cell": {"a": 4.903, "c": 18.743}, "sites": [["Sn", "3a", 0, 0, 0], ["Se", "3a", 0, 0, 0.229], ["Se", "3a", 0, 0, 0.438], ["O", "9b", 0.0239, 0.3443, 0.0669], ["O", "9b", 0.0235, 0.679, 0.9334]], "relaxed_in": "r²SCAN+rVV10", "starting_structure": "a calculated one from the Alexandria database"}, "ground_state": {"method": "r²SCAN+rVV10", "program": "dft", "energy_above_hull_meV_per_atom": 62, "magnetic_order": "none"}, "notes_on_the_results": {"notes": ["By Löwdin's projections, Sn's valence shell holds 0.81 s and 1.45 p electrons, of which the p orbital along the axis of Vzz holds 0.49 electrons, and the two across it 0.48 each on average. These counts move charge from anions to cations, so they compare only between sites with like neighbours, and to about 0.03 electron. In our tests an imbalance of under 0.2 electron followed the gradient poorly. In a few test crystals an s electron was worth about +3.6 mm/s of shift, and a p electron −0.4.", "The remaining notes are on the crystal's structure and ground state.", "The crystal lies 62 meV per atom above another structure of this formula, one from the Materials Project in space group P2_1/c."]}, "run_times": {"this_property": ["r²SCAN+rVV10 single point with electric field gradients (9 atoms, 320 k-points): 29 s on 4 vCPUs (Intel Xeon).", "r²SCAN+rVV10 single point (9 atoms, 320 k-points): 35 s on 4 vCPUs (Intel Xeon).", "Together these used 4.3 vCPU-minutes."]}}